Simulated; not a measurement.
{"material": "amorphous SiO₂/largely crystalline HfO₂ with an oxide layer of 50% Tc and 50% Y, at 3.6×10¹⁴ cations/cm²", "family": "thinner and thicker dipole layers between amorphous silica and largely crystalline hafnia", "design": {"dopant": "Tc", "codopant": "Y", "share": 50, "cations": 4}, "added_cations_1e14_per_cm2": {"Tc": 1.81, "Y": 1.81}, "method": "Learned potentials made this structure. NEP89 quenched the two films, and PET-MAD relaxed them, and then, with every mass set to 25 u, melted the middle of the stack at 5000 K, held it at 3200 K for 4.5 ps, cooled it to 1400 K in 9 ps and then to 100 K, and relaxed it. r²SCAN at 500 eV (PAW, Γ point, dipole correction) then relaxed it for up to 12 steps, towards 0.12 eV/Å. Atoms tagged 0 stayed where the potentials put them, and those tagged 2 moved as one body. The undoped stacks' and crystalline oxides' values were calculated beforehand in the DFT code, with the same PAW files. A threshold shift is the vacuum step of a blank, which is the same stack with a layer of HfO₂, less this stack's. In trials with Tc alone, at eight cations a cell, no chain of bonds joined the silica to the hafnia in 8 of 11 cells. The shift of such a cell is that of two separate faces with the oxide between them, and not of a bonded gate stack. The blank's layer has as many cations as this one. What HSE06 adds to the blank is taken from a blank with eight. No cell was tested for whether bonds still join the silica to the hafnia.", "check_against_measurements": "At this dose the method failed its check. With La, Al and Y, mean shifts from the blank were 0.165 V off, where predicting no shift gives 0.166, though the three came out in the measured order. From the stack with no layer, which wasn't the check's zero, they were 0.05 V off. The measured values were interpolated or scaled from other doses, and the other elements and quantities are unchecked at this one. No measured shift was compared for Tc. Measured with Y alone, in other stacks: −0.14 V for 0.1 nm of its oxide, and −0.22 V for 0.7 nm (Zheng et al., IEEE Transactions on Electron Devices, 2022).", "limits": "There is no silicon channel, gate metal or fixed charge, and the layer was put at the interface by hand. The potentials have no explicit long-range electrostatics. PET-MAD's energies favour large dipoles more than r²SCAN's do, so it probably exaggerates differences between layers. The slab's free faces can set its gap. The melt's height is fixed by an assumed volume for each oxide, which the added thickness mostly repeats.", "note": "This is one small glass. Its step scatters from glass to glass by 0.6 to 1.2 V, depending on the layer, so only the mean of many is a prediction. A state's shares are as the DFT code divides it among the atoms, and another division would give other shares.", "zero_of_the_shifts": "The blank only adds HfO₂ to HfO₂, which should shift nothing, yet its vacuum step lies 0.21 ± 0.05 V from that of the stack with no layer, for an unknown cause. So the zero of these shifts is unsure by about that much, and those from the blank were mostly more negative than the measured ones.", "threshold_shift_of_all_cells_V": {"mean": -0.266, "standard_error": 0.083, "cells": 114, "mean_from_the_stack_with_no_layer": -0.044}, "r2SCAN": {"vacuum_step_hafnia_less_silica_eV": -1.479, "slab_gap_eV": 1.75, "highest_filled_state_shares": {"O": 0.95, "Si": 0.02, "Hf": 0.01, "Tc": 0.0, "Y": 0.01}, "lowest_empty_state_shares": {"O": 0.5, "Si": 0.0, "Hf": 0.02, "Tc": 0.48, "Y": 0.0}, "threshold_shift_V": -0.513, "largest_force_left_eV_per_angstrom": 0.09, "dopants": {"Tc": {"effective_coordination_number": 4.12, "oxygen_bond_angstrom": 1.764, "share_of_its_oxygens_on_Si": 0.1, "share_of_its_oxygens_on_Hf": 0.5}, "Y": {"effective_coordination_number": 4.25, "oxygen_bond_angstrom": 2.176, "share_of_its_oxygens_on_Si": 0.22, "share_of_its_oxygens_on_Hf": 0.67}}, "Si_O_Si_bridges": 45, "oxygens_on_one_Si": 6, "O_O_bonds": 0}, "structure_from_the_learned_potentials": {"cell_angstrom": [10.5, 10.5, 29.0], "elements": "O O O Si O Si O Si O O O Si Si O Si O Si O O Si O O O Si Si O O O Si Si O Si O Si O Si O Si O Si O O Si O Si O O O O Si O O O O O O O O O O Si O Si O Si O O O O O Si O Hf Hf O Hf O O O O O O Hf O Hf Hf O Hf O Hf O O O O O Hf Hf Hf O O Hf O Hf O O O O Hf Hf O O O Hf O O O Hf O O Hf O O O Hf O O O O O O Hf O Hf O O O Hf O O Hf O O Hf O O Tc O O Y O O O O O O Tc Y O", "tags": "11101001101000111110100100000011100101010110010010110101001111001000111022211212212212111122111211121212112121212212112221222121211121221212122111111111111111", "positions_angstrom": [[2.609, 5.683, 10.154], [2.363, 2.811, 13.764], [4.786, 0.156, 10.089], [3.048, 6.274, 8.722], [5.191, 5.798, 10.37], [3.704, 4.766, 6.257], [3.866, 1.414, 7.767], [3.572, 0.118, 11.15], [1.091, 8.529, 12.376], [5.513, 8.206, 5.642], [7.695, 4.337, 12.96], [8.765, 9.824, 6.575], [5.03, 0.634, 8.584], [2.208, 0.648, 5.818], [2.686, 8.243, 12.823], [7.48, 10.132, 10.816], [5.619, 7.064, 9.362], [8.906, 8.109, 11.766], [8.778, 1.584, 9.948], [8.962, 6.721, 6.766], [3.901, 4.268, 12.102], [8.94, 5.704, 8.046], [10.147, 10.12, 5.73], [3.806, 5.656, 11.265], [7.987, 1.631, 8.562], [7.657, 6.452, 5.796], [0.04, 3.918, 9.203], [5.44, 9.821, 7.693], [5.764, 9.775, 6.086], [8.961, 4.293, 8.842], [2.355, 10.2, 10.198], [7.349, 8.686, 11.568], [0.686, 1.45, 9.574], [3.611, 1.467, 6.167], [2.461, 5.691, 5.654], [8.326, 3.496, 11.718], [8.666, 0.412, 7.765], [8.46, 0.785, 11.31], [1.766, 6.825, 7.901], [0.998, 10.376, 9.362], [6.324, 6.992, 7.84], [8.092, 4.273, 10.27], [2.927, 2.959, 12.26], [6.371, 1.542, 8.634], [6.106, 6.777, 6.234], [9.68, 0.084, 12.168], [8.414, 3.063, 7.912], [5.112, 5.533, 5.831], [3.607, 9.495, 12.311], [1.471, 6.856, 6.292], [6.551, 7.877, 10.394], [10.459, 9.353, 10.071], [4.819, 0.511, 5.49], [6.924, 2.301, 14.6], [8.879, 8.308, 7.171], [3.655, 1.549, 11.898], [3.632, 4.993, 7.878], [3.628, 3.132, 5.844], [3.401, 6.904, 12.224], [9.927, 3.116, 11.655], [10.223, 9.068, 11.652], [6.733, 9.025, 13.008], [1.202, 9.896, 6.237], [1.726, 8.403, 5.757], [7.264, 3.85, 14.502], [1.096, 9.805, 7.841], [4.09, 7.516, 8.92], [7.354, 10.024, 5.758], [7.674, 1.985, 12.072], [1.856, 3.181, 11.084], [0.462, 2.872, 10.373], [10.402, 6.494, 6.024], [4.058, 9.413, 23.076], [9.315, 9.408, 23.088], [5.205, 0.66, 23.51], [2.804, 9.368, 19.324], [1.68, 4.097, 19.858], [0.279, 2.408, 21.691], [0.586, 7.066, 16.028], [5.531, 5.912, 21.691], [5.201, 4.163, 23.505], [4.069, 0.601, 18.759], [4.054, 5.909, 23.075], [8.061, 2.408, 21.505], [2.418, 3.477, 15.616], [1.396, 0.66, 21.973], [4.167, 4.09, 19.033], [5.82, 0.709, 17.81], [9.373, 7.602, 19.549], [0.372, 4.159, 18.181], [0.282, 9.41, 21.692], [8.056, 5.912, 21.504], [2.199, 8.598, 17.539], [4.155, 3.005, 16.448], [1.722, 5.877, 18.017], [1.391, 7.659, 21.969], [2.612, 7.01, 16.027], [2.885, 2.363, 19.293], [6.923, 7.633, 19.868], [2.765, 0.665, 23.448], [8.021, 2.527, 19.384], [10.458, 7.654, 23.503], [3.204, 5.844, 19.342], [5.201, 7.66, 23.506], [8.509, 0.448, 16.026], [6.851, 0.753, 19.834], [8.019, 0.66, 23.466], [8.199, 5.81, 19.385], [4.056, 2.409, 23.078], [6.625, 2.581, 17.803], [2.804, 5.906, 21.486], [4.124, 7.763, 19.431], [1.392, 4.158, 21.97], [2.81, 9.421, 21.488], [9.403, 4.069, 19.583], [5.536, 9.413, 21.696], [8.29, 9.334, 19.437], [8.68, 4.213, 15.319], [2.761, 4.161, 23.444], [9.313, 2.406, 23.087], [0.276, 5.907, 21.687], [9.644, 5.834, 17.79], [8.016, 7.661, 23.461], [6.646, 4.161, 21.987], [10.458, 4.157, 23.505], [2.855, 5.289, 15.166], [2.808, 2.408, 21.487], [6.167, 4.711, 15.321], [2.762, 7.662, 23.438], [9.794, 9.344, 17.786], [0.349, 7.551, 18.125], [8.537, 6.836, 15.524], [9.31, 5.906, 23.086], [1.758, 0.647, 19.822], [8.015, 4.159, 23.461], [8.065, 9.418, 21.505], [5.459, 4.317, 17.159], [10.462, 0.657, 23.508], [1.516, 7.788, 19.857], [6.65, 0.661, 21.99], [6.926, 4.166, 19.946], [5.535, 2.41, 21.697], [6.646, 7.661, 21.988], [4.236, 6.18, 17.305], [0.754, 0.665, 16.505], [9.744, 0.667, 17.205], [10.295, 5.805, 13.787], [0.533, 4.354, 16.101], [5.79, 7.622, 18.004], [5.446, 10.474, 16.055], [6.945, 9.491, 17.96], [9.518, 2.454, 17.6], [9.252, 0.701, 19.111], [6.853, 5.769, 17.891], [2.807, 8.132, 14.43], [9.774, 5.701, 15.362], [6.696, 0.224, 14.404], [1.83, 2.77, 17.658]]}, "structure_after_r2SCAN": {"cell_angstrom": [10.5, 10.5, 29.0], "elements": "O O O Si O Si O Si O O O Si Si O Si O Si O O Si O O O Si Si O O O Si Si O Si O Si O Si O Si O Si O O Si O Si O O O O Si O O O O O O O O O O Si O Si O Si O O O O O Si O Hf Hf O Hf O O O O O O Hf O Hf Hf O Hf O Hf O O O O O Hf Hf Hf O O Hf O Hf O O O O Hf Hf O O O Hf O O O Hf O O Hf O O O Hf O O O O O O Hf O Hf O O O Hf O O Hf O O Hf O O Tc O O Y O O O O O O Tc Y O", "tags": "11101001101000111110100100000011100101010110010010110101001111001000111022211212212212111122111211121212112121212212112221222121211121221212122111111111111111", "positions_angstrom": [[2.614, 5.682, 10.154], [2.284, 2.763, 13.625], [4.811, 0.126, 10.078], [3.048, 6.274, 8.722], [5.208, 5.782, 10.339], [3.704, 4.766, 6.257], [3.866, 1.414, 7.767], [3.596, 0.16, 11.122], [1.13, 8.487, 12.3], [5.513, 8.206, 5.642], [7.616, 4.353, 12.831], [8.765, 9.824, 6.575], [5.03, 0.634, 8.584], [2.208, 0.648, 5.818], [2.725, 8.268, 12.734], [7.547, 10.108, 10.768], [5.622, 7.059, 9.345], [8.924, 8.093, 11.745], [8.739, 1.62, 9.968], [8.962, 6.721, 6.766], [3.895, 4.275, 12.08], [8.94, 5.704, 8.046], [10.147, 10.12, 5.73], [3.83, 5.661, 11.241], [7.987, 1.631, 8.562], [7.657, 6.452, 5.796], [0.04, 3.918, 9.203], [5.44, 9.821, 7.693], [5.764, 9.775, 6.086], [8.961, 4.293, 8.842], [2.343, 10.315, 10.202], [7.371, 8.671, 11.529], [0.598, 1.438, 9.516], [3.611, 1.467, 6.167], [2.461, 5.691, 5.654], [8.34, 3.461, 11.69], [8.666, 0.412, 7.765], [8.515, 0.751, 11.3], [1.766, 6.825, 7.901], [0.99, 10.384, 9.343], [6.324, 6.992, 7.84], [8.096, 4.248, 10.258], [2.951, 2.951, 12.177], [6.371, 1.542, 8.634], [6.106, 6.777, 6.234], [9.756, 0.057, 12.115], [8.414, 3.063, 7.912], [5.112, 5.533, 5.831], [3.64, 9.529, 12.259], [1.471, 6.856, 6.292], [6.563, 7.871, 10.365], [10.492, 9.31, 10.03], [4.819, 0.511, 5.49], [6.711, 2.472, 14.525], [8.879, 8.308, 7.171], [3.784, 1.578, 11.89], [3.632, 4.993, 7.878], [3.628, 3.132, 5.844], [3.465, 6.935, 12.175], [9.953, 3.107, 11.644], [10.251, 9.029, 11.608], [6.714, 9.056, 12.933], [1.202, 9.896, 6.237], [1.726, 8.403, 5.757], [7.094, 4.002, 14.368], [1.096, 9.805, 7.841], [4.09, 7.516, 8.92], [7.354, 10.024, 5.758], [7.746, 1.921, 12.139], [1.91, 3.088, 10.968], [0.464, 2.852, 10.339], [10.402, 6.494, 6.024], [3.864, 9.634, 22.717], [9.12, 9.629, 22.729], [5.01, 0.881, 23.151], [2.611, 9.583, 18.967], [1.492, 4.32, 19.512], [0.084, 2.629, 21.333], [0.406, 7.192, 15.67], [5.336, 6.133, 21.332], [5.006, 4.384, 23.146], [3.88, 0.793, 18.428], [3.86, 6.13, 22.716], [7.866, 2.629, 21.146], [2.255, 3.563, 15.408], [1.201, 0.881, 21.615], [3.987, 4.318, 18.784], [5.599, 0.953, 17.432], [9.182, 7.84, 19.204], [0.192, 4.373, 17.854], [0.087, 9.631, 21.334], [7.862, 6.133, 21.146], [1.975, 8.779, 17.209], [3.978, 3.11, 16.337], [1.542, 6.08, 17.687], [1.196, 7.88, 21.611], [2.459, 7.032, 15.813], [2.726, 2.559, 18.96], [6.73, 7.863, 19.495], [2.57, 0.886, 23.09], [7.834, 2.728, 19.044], [10.263, 7.875, 23.144], [3.016, 6.071, 19.04], [5.006, 7.881, 23.148], [8.339, 0.613, 15.625], [6.649, 0.975, 19.477], [7.824, 0.881, 23.108], [8.009, 6.042, 19.03], [3.861, 2.63, 22.719], [6.47, 2.8, 17.474], [2.609, 6.128, 21.128], [3.935, 8.001, 19.074], [1.198, 4.379, 21.612], [2.615, 9.642, 21.129], [9.204, 4.264, 19.216], [5.341, 9.634, 21.338], [8.085, 9.568, 19.074], [8.471, 4.429, 15.219], [2.567, 4.382, 23.085], [9.118, 2.627, 22.729], [0.081, 6.128, 21.329], [9.467, 6.056, 17.463], [7.821, 7.882, 23.102], [6.452, 4.382, 21.628], [10.263, 4.378, 23.147], [2.746, 5.348, 14.904], [2.614, 2.629, 21.128], [5.944, 4.884, 15.075], [2.567, 7.883, 23.08], [9.596, 9.552, 17.403], [0.155, 7.777, 17.782], [8.373, 7.057, 15.118], [9.116, 6.127, 22.728], [1.568, 0.868, 19.473], [7.82, 4.38, 23.102], [7.87, 9.639, 21.146], [5.293, 4.501, 16.939], [10.268, 0.878, 23.149], [1.324, 7.985, 19.511], [6.456, 0.882, 21.632], [6.729, 4.385, 19.574], [5.34, 2.631, 21.338], [6.451, 7.882, 21.629], [4.058, 6.345, 17.048], [0.56, 0.859, 16.093], [9.553, 0.871, 16.811], [10.062, 5.807, 13.453], [0.386, 4.516, 15.787], [5.596, 7.867, 17.627], [5.206, 10.649, 15.723], [6.738, 9.739, 17.603], [9.341, 2.63, 17.184], [9.052, 0.914, 18.738], [6.667, 6.015, 17.55], [2.833, 8.228, 14.333], [9.592, 5.89, 15.046], [6.421, 0.435, 14.053], [1.593, 2.922, 17.376]]}, "run_times": ["melt and quench of 2 cells with the learned potential PET-MAD, 64 runs (158 atoms): 2,080 to 5,128 s each on 4 vCPUs (AMD EPYC, Intel Xeon).", "r²SCAN relaxation, 128 runs (158 atoms): 125 to 677 s each on 16 vCPUs (AMD EPYC, Intel Xeon).", "HSE06 single point, 3 runs (158 atoms): 720 to 1,061 s each on 16 vCPUs (AMD EPYC)."]}